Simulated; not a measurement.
{"formula": "C7H3CdNO4", "space_group": "P2_1/c", "property": "effective masses", "method": {"name": "r²SCAN+rVV10 without spin–orbit coupling or phonons, as the bare bands' conductivity masses, averaged over each edge's carriers at 300 K", "program": "The DFT code and BoltzTraP2 26.3.1"}, "notes": ["The layers lie in the bc plane.", "A carrier's mass is the harmonic mean over directions.", "The distance to the next band is the least at one k-point, among the states within 0.1 eV of the edge.", "A density-of-states mass gives the effective density of states at 300 K, and can lie under the conductivity mass where a band isn't parabolic.", "Coordinates of k are in the reciprocal axes of the conventional cell.", "The remaining notes are on the crystal's structure and ground state.", "The gap in r²SCAN+rVV10 is typically 20 to 30% too narrow, by our tests."], "caution": "Some of these results are doubtful; see the notes after them.", "structure": {"cell": {"a": 10.737, "b": 7.874, "c": 8.541, "beta": 113.14}, "sites": [["Cd", "4e", 0.1383, 0.1318, 0.4642], ["C", "4e", 0.0831, 0.7398, 0.4016], ["C", "4e", 0.2173, 0.7377, 0.8858], ["C", "4e", 0.2546, 0.0571, 0.869], ["C", "4e", 0.2923, 0.626, 0.3652], ["C", "4e", 0.3642, 0.5429, 0.8476], ["C", "4e", 0.4109, 0.6622, 0.3424], ["C", "4e", 0.4469, 0.6713, 0.831], ["O", "4e", 0.0061, 0.6249, 0.3193], ["O", "4e", 0.059, 0.6524, 0.9967], ["O", "4e", 0.2271, 0.107, 0.9912], ["O", "4e", 0.2618, 0.1516, 0.7537], ["N", "4e", 0.2555, 0.576, 0.8814], ["H", "4e", 0.3838, 0.0903, 0.3351], ["H", "4e", 0.4748, 0.5594, 0.334], ["H", "4e", 0.461, 0.1433, 0.6876]], "relaxed_in": "r²SCAN+rVV10", "starting_structure": "a measured one from the Crystallography Open Database"}, "values": {"electron_mass_mₑ": 12, "electron_masses_by_direction_mₑ": {"along b": 7.4, "at 13° from c": 14, "at 13° from the normal to the bc plane": 20}, "electron_mass_within_layers_mₑ": 9.8, "electron_density_of_states_mass_mₑ": 10, "effective_density_of_conduction_states_at_300_K_per_cm3": 8.1e+20, "conduction_bottom_at": "near k = (0, 0.32, 0)", "distance_to_the_next_conduction_band_eV": 0.0, "hole_mass_mₑ": 5.8, "hole_masses_by_direction_mₑ": {"along b": 3.0, "at 8° from a": 6.5, "at 8° from the normal to the ab plane": 35}, "hole_mass_within_layers_mₑ": 5.3, "hole_density_of_states_mass_mₑ": 13, "effective_density_of_valence_states_at_300_K_per_cm3": 1.1e+21, "valence_top_at": "near k = (0.47, 0.42, −0.2)", "distance_to_the_next_valence_band_eV": 0.0}, "ground_state": {"method": "r²SCAN+rVV10", "program": "dft", "energy_above_hull_meV_per_atom": 211, "magnetic_order": "none"}, "notes_on_the_results": {"notes": ["HSE06 puts the valence top at zone-boundary point k = (0.5, 0, 0), so the holes' masses may differ from these."], "on_the_method": {"known_error": "We have no test on bands as narrow as its electrons' and holes', whose masses depend strongly on the functional, and whose real carriers often hop as small polarons."}}, "run_times": {"this_property": ["r²SCAN+rVV10 single point with band energies, 6 runs (64 atoms, 16 k-points): from 10 s (bands at 1 k-point) to 1.7 min (bands at 320 k-points) on 16 vCPUs (AMD EPYC), summing to 5.6 min.", "BoltzTraP2, band interpolation and Boltzmann transport (64 atoms, 15 bands, 448 irreducible k-points): 7 s on 4 vCPUs (AMD EPYC).", "Together these used 91 vCPU-minutes."]}}